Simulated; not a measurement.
{"formula": "C15H13NO3", "space_group": "P-1", "property": "electric field gradients and quadrupole couplings", "method": {"name": "r²SCAN+rVV10", "program": "dft", "known_error": "In our tests on 74 crystals, 83 quadrupole couplings of various elements lay typically 10% from the measured ones, and within 25% four times in five, though small ones can be far off."}, "notes": ["The gradients are for atoms at rest. Vzz is the tensor's principal value of largest size. A coupling is the size of eQVzz/h, for the isotope's tabulated quadrupole moment Q (Stone, IAEA, INDC(NDS)-0833, 2021). A site's number counts its element's sites in the structure's order.", "Our tests had no ²H, and no ¹⁴N in a molecule. Where water or a CH₃, NH₃ or NH₄ group turns, a measured coupling is an average, and can be far smaller.", "The remaining notes are on the crystal's structure and ground state.", "In a crystal of molecules, the gap in r²SCAN+rVV10 was typically 35 to 45% narrower than by G₀W₀ in our tests."], "caution": "Some of these results are doubtful; see the notes after them.", "structure": {"cell": {"a": 8.038, "b": 7.825, "c": 10.683, "alpha": 88.48, "beta": 78.34, "gamma": 59.96}, "sites": [["C", "2i", -0.0048, 0.2153, 0.4168], ["C", "2i", 0.0442, 0.7188, 0.4558], ["C", "2i", 0.1281, 0.283, 0.5689], ["C", "2i", 0.1423, 0.8041, 0.6318], ["C", "2i", 0.1997, 0.1659, 0.3531], ["C", "2i", 0.2214, 0.6683, 0.3717], ["C", "2i", 0.215, 0.5238, 0.9125], ["C", "2i", 0.2471, 0.9289, 0.0168], ["C", "2i", 0.2489, 0.0185, 0.9033], ["C", "2i", 0.3196, 0.7562, 0.5482], ["C", "2i", 0.3593, 0.6885, 0.4197], ["C", "2i", 0.3986, 0.2034, 0.1638], ["C", "2i", 0.4027, 0.2967, 0.0493], ["C", "2i", 0.4213, 0.7707, 0.0402], ["C", "2i", 0.4252, 0.9509, 0.8128], ["H", "2i", 0.061, 0.6349, 0.9191], ["H", "2i", 0.1144, 0.8559, 0.7311], ["H", "2i", 0.104, 0.4034, 0.2417], ["H", "2i", 0.1107, 0.9797, 0.0873], ["H", "2i", 0.1154, 0.1425, 0.8834], ["H", "2i", 0.2595, 0.4053, 0.8393], ["H", "2i", 0.2486, 0.6152, 0.2728], ["H", "2i", 0.299, 0.0064, 0.3315], ["H", "2i", 0.3061, 0.5923, 0.8893], ["H", "2i", 0.4305, 0.77, 0.5827], ["H", "2i", 0.4202, 0.7007, 0.1287], ["H", "2i", 0.4234, 0.023, 0.7247], ["H", "2i", 0.5009, 0.6505, 0.3588], ["O", "2i", 0.1496, 0.3359, 0.6674], ["O", "2i", 0.2254, 0.449, 0.0358], ["O", "2i", 0.2699, 0.2153, 0.4609], ["N", "2i", 0.2163, 0.2641, 0.2451]], "relaxed_in": "r²SCAN+rVV10", "starting_structure": "a measured one from the Crystallography Open Database"}, "values": {"sites": {"C1": {"Vzz_1e21_V_per_m2": 2.79, "asymmetry": 0.56}, "C2": {"Vzz_1e21_V_per_m2": 2.15, "asymmetry": 0.62}, "C3": {"Vzz_1e21_V_per_m2": -3.42, "asymmetry": 0.95}, "C4": {"Vzz_1e21_V_per_m2": 2.85, "asymmetry": 0.11}, "C5": {"Vzz_1e21_V_per_m2": 4.26, "asymmetry": 0.66}, "C6": {"Vzz_1e21_V_per_m2": 3.1, "asymmetry": 0.13}, "C7": {"Vzz_1e21_V_per_m2": 4.72, "asymmetry": 0.05}, "C8": {"Vzz_1e21_V_per_m2": 2.3, "asymmetry": 0.25}, "C9": {"Vzz_1e21_V_per_m2": 2.45, "asymmetry": 0.17}, "C10": {"Vzz_1e21_V_per_m2": 3.58, "asymmetry": 0.1}, "C11": {"Vzz_1e21_V_per_m2": 3.01, "asymmetry": 0.01}, "C12": {"Vzz_1e21_V_per_m2": -2.48, "asymmetry": 0.12}, "C13": {"Vzz_1e21_V_per_m2": -2.98, "asymmetry": 0.52}, "C14": {"Vzz_1e21_V_per_m2": 1.81, "asymmetry": 0.33}, "C15": {"Vzz_1e21_V_per_m2": 1.99, "asymmetry": 0.34}, "H1": {"Vzz_1e21_V_per_m2": 2.74, "asymmetry": 0.1, "isotope": "2H", "quadrupole_coupling_size_MHz": 0.19, "highest_NQR_line_MHz": 0.147}, "H2": {"Vzz_1e21_V_per_m2": 2.87, "asymmetry": 0.05, "isotope": "2H", "quadrupole_coupling_size_MHz": 0.198, "highest_NQR_line_MHz": 0.151}, "H3": {"Vzz_1e21_V_per_m2": 3.35, "asymmetry": 0.2, "isotope": "2H", "quadrupole_coupling_size_MHz": 0.232, "highest_NQR_line_MHz": 0.186}, "H4": {"Vzz_1e21_V_per_m2": 2.95, "asymmetry": 0.07, "isotope": "2H", "quadrupole_coupling_size_MHz": 0.204, "highest_NQR_line_MHz": 0.157}, "H5": {"Vzz_1e21_V_per_m2": 2.87, "asymmetry": 0.06, "isotope": "2H", "quadrupole_coupling_size_MHz": 0.199, "highest_NQR_line_MHz": 0.152}, "H6": {"Vzz_1e21_V_per_m2": 2.66, "asymmetry": 0.08, "isotope": "2H", "quadrupole_coupling_size_MHz": 0.184, "highest_NQR_line_MHz": 0.142}, "H7": {"Vzz_1e21_V_per_m2": 2.84, "asymmetry": 0.06, "isotope": "2H", "quadrupole_coupling_size_MHz": 0.197, "highest_NQR_line_MHz": 0.15}, "H8": {"Vzz_1e21_V_per_m2": 2.62, "asymmetry": 0.03, "isotope": "2H", "quadrupole_coupling_size_MHz": 0.181, "highest_NQR_line_MHz": 0.137}, "H9": {"Vzz_1e21_V_per_m2": 2.67, "asymmetry": 0.08, "isotope": "2H", "quadrupole_coupling_size_MHz": 0.184, "highest_NQR_line_MHz": 0.142}, "H10": {"Vzz_1e21_V_per_m2": 2.8, "asymmetry": 0.04, "isotope": "2H", "quadrupole_coupling_size_MHz": 0.193, "highest_NQR_line_MHz": 0.147}, "H11": {"Vzz_1e21_V_per_m2": 2.99, "asymmetry": 0.09, "isotope": "2H", "quadrupole_coupling_size_MHz": 0.207, "highest_NQR_line_MHz": 0.159}, "H12": {"Vzz_1e21_V_per_m2": 2.87, "asymmetry": 0.08, "isotope": "2H", "quadrupole_coupling_size_MHz": 0.199, "highest_NQR_line_MHz": 0.153}, "H13": {"Vzz_1e21_V_per_m2": 2.81, "asymmetry": 0.05, "isotope": "2H", "quadrupole_coupling_size_MHz": 0.194, "highest_NQR_line_MHz": 0.148}, "O1": {"Vzz_1e21_V_per_m2": -13.9, "asymmetry": 0.15, "isotope": "17O", "quadrupole_coupling_size_MHz": 8.63, "highest_NQR_line_MHz": 2.58}, "O2": {"Vzz_1e21_V_per_m2": 17.3, "asymmetry": 0.73, "isotope": "17O", "quadrupole_coupling_size_MHz": 10.7, "highest_NQR_line_MHz": 2.96}, "O3": {"Vzz_1e21_V_per_m2": 13.6, "asymmetry": 0.49, "isotope": "17O", "quadrupole_coupling_size_MHz": 8.39, "highest_NQR_line_MHz": 2.41}, "N": {"Vzz_1e21_V_per_m2": -10.0, "asymmetry": 0.27, "Vzz_axis": "at 84° to the line to its nearest atom, an H", "isotope": "14N", "quadrupole_coupling_size_MHz": 4.96, "highest_NQR_line_MHz": 4.06}}}, "ground_state": {"method": "r²SCAN+rVV10", "program": "dft", "energy_above_hull_meV_per_atom": 206, "magnetic_order": "none"}, "notes_on_the_results": {"notes": ["By Löwdin's projections, N's p orbital along the axis of Vzz holds 1.69 electrons, and the two across it 1.21 each on average. These counts move charge from anions to cations, so they compare only between sites with like neighbours, and to about 0.03 electron. In our tests such counts followed large changes of a gradient, but not always those of about 10%.", "Where the asymmetry is near 1, Vzz's sign and axis say little.", "The remaining notes are on the crystal's structure and ground state.", "Its volume ends 7% smaller than in the measured structure from which it began. The calculation leaves out thermal and zero-point expansion."]}, "run_times": {"this_property": ["r²SCAN+rVV10 single point with electric field gradients (64 atoms, 75 k-points): 24 s on 16 vCPUs (Intel Xeon).", "r²SCAN+rVV10 single point (64 atoms, 75 k-points): 60 s on 16 vCPUs (Intel Xeon).", "Together these used 22 vCPU-minutes."]}}